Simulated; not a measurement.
{"formula": "CeCoF6", "space_group": "R-3m", "property": "refractive index and optical absorption", "method": {"name": "r²SCAN+U by independent particles, moved to HSE06's gap, without excitons, local fields, phonons or spin–orbit coupling", "program": "dft", "known_error": "We have no test on magnets, and in our tests on 54 other crystals with direct gaps over 1.2 eV, it missed the refractive index measured below the gap by 3% on average."}, "notes": ["In a magnet one shift for all transitions is crude, and those within an ion's own shell, which colour many such crystals, are missing. r²SCAN+U misplaces the f levels of Ce, so the transitions from or to them are unreliable.", "The onsets share the error of HSE06's gap. In our tests on 44 magnetic insulators of 3d metals, HSE06 missed the measured gap, mostly an edge of absorption, by 0.7 eV on average, and was usually too wide.", "The remaining notes are on the crystal's structure and ground state.", "In our tests on five chlorides and bromides, the gap in r²SCAN with a U was up to 1.5 eV too narrow. We have tested no fluoride, whose gap may be several eV too narrow.", "r²SCAN+U can choose the wrong magnetic order, or give one to a crystal that really has none.", "With a U, an order of the d orbitals can distort a crystal far more than it really does."], "caution": "Some of these results are doubtful; see the notes after them.", "structure": {"cell": {"a": 5.952, "c": 14.375}, "sites": [["Ce", "3a", 0, 0, 0], ["Co", "3b", 0, 0, 0.5], ["F", "18h", 0.1613, 0.8387, 0.5797]], "relaxed_in": "r²SCAN+U (U = 1 eV on Ce and 2.3 eV on Co)", "starting_structure": "a calculated one from the Alexandria database"}, "values": {"refractive_index_at_long_wavelengths": 1.61, "electronic_permittivity": 2.59, "refractive_index_at_589_nm": 1.86, "abbe_number": null, "onset_of_direct_absorption_at_1_per_μm_eV": 2.24, "onset_above_band_gap_eV": 0.17, "onset_of_direct_absorption_at_10_per_μm_eV": 2.28, "direct_absorption_at_589_nm_per_μm": 0.015, "efficiency_of_an_ideal_solar_cell_0.5_μm_thick_by_direct_absorption_percent": 11.9}, "ground_state": {"method": "r²SCAN+U", "program": "dft", "energy_above_hull_meV_per_atom": 48, "magnetic_order": "antiferromagnetic", "kind_of_order_is_decided_in_this_method": false}, "notes_on_the_results": {"notes": ["Every transition is moved up by 0.99 eV, which makes the least direct gap 2.08 eV, as in HSE06. That is also its band gap, to within 0.02 eV. The spectrum's run in the DFT code moved the transitions up by 0.87 eV, and our own script moved them from there to HSE06's direct gap, keeping their dipoles and finding the change in ε₁ by the Kramers–Kronig relation.", "The transition across r²SCAN+U's least direct gap is forbidden or nearly so: its Kane energy 2|p|²/m is under 0.01 eV. No transition at that point up to 3.0 eV higher has a mean Kane energy of 1 eV.", "The polarisations' onsets lie close together: their spread, from where one reaches 1 per μm to where all do, is 0.02 eV.", "Up to 9 eV, the mean ε₂, smoothed by 0.1 eV, has 6 peaks, of which the lowest in energy and the most prominent are 1.6 at 2.3 eV, 3.3 at 3.7 eV, 1.0 at 5.0 eV and 0.97 at 7.9 eV.", "Light of 589 nm lies above the direct gap, so the index there is the real part of a complex one, which we haven't tested and which can change fast with the wavelength. The mean index rises by 0.0125 from 656 to 486 nm, for an Abbe number of 68.7, which doesn't count, since the crystal absorbs at or near those wavelengths.", "The mean indices, the absorption, its onsets and the efficiency are from n and k averaged over the three principal polarisations, whose permittivities are the eigenvalues of the complex tensor. The electronic permittivity is the mean of those eigenvalues in the static limit, and so needn't be the mean index squared. At 589 nm the three polarisations have indices of 1.85, 1.85 and 1.87, and coefficients 4πk/λ of 0.02, 0.01 and 0.01 per μm. Where the polarisations differ much, a real film or powder can be far from their mean, depending on its grains' size and orientation.", "Sunlight (AM1.5G) offers 13.0 mA/cm² above the band gap of 2.07 eV, of which a film 500 nm thick on a mirror, with no reflection at its front, absorbs 7.3. With only the radiative loss of a perfect absorber with that gap, a film's efficiency would be 11.9%.", "The order of its spins splits polarisations that the given structure makes alike, so the spread of the onsets is unsure, and the birefringence may owe something to that order.", "The HSE06 gap to which the spectrum is moved is itself unsure. Another state of the electrons lies only 1.5 meV per atom above the one that is taken, and has a gap of about 2.0 eV, so the shift hangs on a very small difference in energy.", "The remaining notes are on the crystal's structure and ground state.", "The crystal's structure is within 0.1 Å of space group Fm-3m.", "The crystal's relaxation began in space group Fm-3m with 8 atoms in the primitive cell, and didn't keep that symmetry.", "The magnetic order is undecided, since the lowest states are too close to rank with confidence.", "The gap depends on the order: in r²SCAN+U and on the same k-points, another state, with a net moment of 3.0 μB per formula unit, has a gap that is 0.06 eV narrower."]}, "run_times": {"this_property": ["HSE06 single point with band energies, with its SCF unconverged (16 atoms, 24 k-points, bands at 4 k-points, spin-polarised): 43 s on 16 vCPUs (AMD EPYC).", "HSE06 single point with band energies, 2 runs (16 atoms, 24 k-points, bands at 4 k-points, spin-polarised): 3.5 to 8.7 min each on 16 vCPUs (Intel Xeon).", "PBEsol+U single point (16 atoms, 8 k-points, spin-polarised): 71 s on 4 vCPUs (Intel Xeon).", "PBEsol+U single point (16 atoms, 8 k-points, spin-polarised): 23 s on 16 vCPUs (Intel Xeon).", "PBEsol+U search for the lowest filling of the orbitals (16 atoms, 8 k-points, spin-polarised, light settings): 96 s on 4 vCPUs (Intel Xeon).", "r²SCAN+U single point with independent-particle optics, 2 runs (16 atoms, 160 k-points, spin-polarised): 1.9 min (1 k-point for the optics, 57 empty bands) and 23 min (93 empty bands, k·p interpolation between the k-points) on 16 vCPUs (Intel Xeon).", "Together these used 10 vCPU-hours.", "Of these, the runs added for a hybrid functional (methods run: HSE06, PBEsol+U) used 3.7 vCPU-hours.", "Of these, the runs added for an absorption spectrum (methods run: r²SCAN+U) used 6.7 vCPU-hours.", "A calculation may also rest on runs that weren't added for it."]}}